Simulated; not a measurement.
{"formula": "RbSr2OsO5", "space_group": "Immm", "property": "a calculation that gave no result", "of": {"calculation": "magnetocrystalline anisotropy", "settings": {"functional": "r2SCAN", "self-consistent": false}}, "method": {"name": "magnetocrystalline anisotropy, for the crystal as relaxed in r²SCAN", "program": "dft"}, "notes": ["The remaining notes are on the crystal's structure and ground state.", "With spin–orbit coupling a gap in r²SCAN is usually too narrow, so it needn't be nearer the real one than the gap without.", "The magnetic orders were compared without spin–orbit coupling, which is strong on Os, and can change which is lowest.", "r²SCAN can choose the wrong magnetic order, or give one to a crystal that really has none."], "caution": "The crystal's structure or ground state is in some doubt; see the notes after the results.", "structure": {"cell": {"a": 3.897, "b": 6.239, "c": 11.429}, "sites": [["Rb", "2a", 0, 0, 0], ["Sr", "4j", 0.5, 0, 0.2772], ["Os", "2c", 0.5, 0.5, 0], ["O", "2d", 0.5, 0, 0.5], ["O", "8l", 0, 0.2138, 0.3711]], "relaxed_in": "r²SCAN", "starting_structure": "a calculated one from the Alexandria database"}, "ground_state": {"method": "r²SCAN", "program": "dft", "energy_above_hull_meV_per_atom": 0, "magnetic_order": "antiferromagnetic"}, "notes_on_the_results": {"notes": ["The anisotropy is not settled, since second variation couldn't be solved, and self-consistent runs alone aren't made for an order of so low a symmetry. The finest k-mesh has 36 points, with a smearing of 0.05 eV.", "The remaining notes are on the crystal's structure and ground state.", "Without a U, the gap in r²SCAN of a compound with moments on an open d shell can be several times too narrow."]}, "run_times": {"this_calculation": ["r²SCAN single point with force-theorem magnetic anisotropy, stopped by an error (18 atoms, 36 k-points, spin-polarised): 40 s on 16 vCPUs (Intel Xeon).", "r²SCAN single point (18 atoms, 36 k-points, spin-polarised): 58 s on 4 vCPUs (Intel Xeon).", "pymatgen, Ewald sums of magnetic dipoles: 1 s on 4 vCPUs (AMD EPYC).", "Together these used 15 vCPU-minutes."]}}